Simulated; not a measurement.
{"formula": "AgZnF6", "space_group": "R-3", "property": "band gap", "method": {"name": "HSE06, without phonons or spin–orbit coupling", "program": "dft", "known_error": "We have no test on such magnets, and in our tests on 44 magnetic insulators of 3d metals HSE06 missed the measured gap by 0.7 eV on average."}, "notes": ["Whether the gap is direct is judged in the zone of the magnetic cell, which is twice as large as the crystal's primitive cell and folds its bands.", "The remaining notes are on the crystal's structure and ground state.", "r²SCAN can choose the wrong magnetic order, or give one to a crystal that really has none."], "caution": "The crystal's structure or ground state is in some doubt; see the notes after the results.", "values": {"band_gap_eV": 1.54, "gap_type": "indirect", "least_direct_gap_eV": 1.67, "sizes_of_the_largest_moments_within_atomic_spheres_μB": {"Ag": 0.4, "F": 0.2}}, "structure": {"cell": {"a": 5.055, "c": 13.852}, "sites": [["Ag", "3a", 0, 0, 0], ["Zn", "3b", 0, 0, 0.5], ["F", "18f", 0, 0.3606, 0.2494]], "relaxed_in": "r²SCAN", "starting_structure": "a calculated one from the Alexandria database"}, "ground_state": {"method": "r²SCAN", "program": "dft", "energy_above_hull_meV_per_atom": 2, "band_gap_eV": 0.32, "magnetic_order": "antiferromagnetic"}, "notes_on_the_results": {"notes": ["The remaining notes are on the crystal's structure and ground state.", "In its magnetic order, a distortion strains the crystal by up to 2.1% and shifts atoms by up to 0.07 Å, which is averaged out in the structure that is given."]}, "run_times": {"this_property": ["HSE06 single point with band energies (16 atoms, 40 k-points, bands at 6 k-points, spin-polarised): 55 s on 16 vCPUs (AMD EPYC)."]}}